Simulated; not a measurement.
{"material": "amorphous SiO₂/largely crystalline HfO₂ with an oxide layer of 75% Dy and 25% Ta", "family": "dipole layers between amorphous silica and largely crystalline hafnia", "design": {"dopant": "Dy", "codopant": "Ta", "share": 25}, "added_cations_1e14_per_cm2": {"Dy": 5.44, "Ta": 1.81}, "method": "Learned potentials made this structure. NEP89 quenched the two films, and PET-MAD relaxed them, and then, with every mass set to 25 u, melted the middle of the stack at 5000 K, held it at 3200 K for 4.5 ps, cooled it to 1400 K in 9 ps and then to 100 K, and relaxed it. r²SCAN in our DFT code at 500 eV (PAW, Γ point, dipole correction) then relaxed it for up to 12 steps, towards 0.12 eV/Å. Atoms tagged 0 stayed where the potentials put them, and those tagged 2 moved as one body. The undoped stacks' and crystalline oxides' values were calculated beforehand in our DFT code, with the same PAW files. A threshold shift is the vacuum step of a blank, which is the same stack with a layer of HfO₂, less this stack's. The learned potential is poor for open 4f shells, so it melted Y in place of Dy, and only the DFT relaxation tells the two apart. There Dy is trivalent, with its 4f electrons held in the core, so their levels are left out of the gap.", "check_against_measurements": "This method missed its check: for six elements, differences between mean shifts were 0.32 V off, where 0.25 was allowed and predicting no change gives 0.44. That supports a large change's direction, and not its size. The other quantities are unchecked. Measured with Dy alone, in other stacks: about −0.25 V from a 1 nm cap, of which an unknown share reached the interface (Van Elshocht et al., Journal of Vacuum Science and Technology B 27, 209, 2009).", "limits": "There is no silicon channel, gate metal or fixed charge, and the layer was put at the interface by hand. The potentials have no explicit long-range electrostatics. PET-MAD's energies favour large dipoles more than r²SCAN's do, so it probably exaggerates differences between layers. The slab's free faces can set its gap. The melt's height is fixed by an assumed volume for each oxide, which the added thickness mostly repeats.", "note": "This is one small glass. Its step scatters from glass to glass by 0.6 to 1.2 V, depending on the layer, so only the mean of many is a prediction. A state's shares are as our DFT code divides it among the atoms, and another division would give other shares.", "caution": "Some of these results are doubtful; see the notes after them.", "zero_of_the_shifts": "The blank only adds HfO₂ to HfO₂, which should shift nothing, yet its vacuum step lies 0.26 ± 0.05 V from that of the stack with no layer, for an unknown cause. So the zero of these shifts is unsure by about that much, and those from the blank were mostly more negative than the measured ones.", "threshold_shift_of_all_cells_V": {"mean": -0.302, "standard_error": 0.072, "cells": 127, "mean_from_the_stack_with_no_layer": -0.039}, "r2SCAN": {"vacuum_step_hafnia_less_silica_eV": -1.635, "slab_gap_eV": 3.864, "highest_filled_state_shares": {"Si": 0.0, "O": 0.93, "Hf": 0.0, "Ta": 0.01, "Dy": 0.05}, "lowest_empty_state_shares": {"Si": 0.0, "O": 0.4, "Hf": 0.6, "Ta": 0.0, "Dy": 0.0}, "threshold_shift_V": 0.108, "largest_force_left_eV_per_angstrom": 0.103, "dopants": {"Dy": {"effective_coordination_number": 4.96, "oxygen_bond_angstrom": 2.265, "share_of_its_oxygens_on_Si": 0.23, "share_of_its_oxygens_on_Hf": 0.45}, "Ta": {"effective_coordination_number": 4.38, "oxygen_bond_angstrom": 1.907, "share_of_its_oxygens_on_Si": 0.0, "share_of_its_oxygens_on_Hf": 0.5}}, "Si_O_Si_bridges": 46, "oxygens_on_one_Si": 4, "O_O_bonds": 0}, "structure_from_the_learned_potentials": {"cell_angstrom": [10.5, 10.5, 30.0], "elements": "Si Si O O Si O Si O Si Si O O O O O O Si O O Si O O Si O O O O O Si O O O O Si O O Si Si O O Si O Si Si O O Si Si O O O O O O Si O O O O O O O Si O O Si O Si Si O O Si O O O Hf Hf O Hf Hf O Hf Hf O O O O O O Hf O O O O O O O O O Hf Hf O O O Hf Hf O O O Hf O O O O Hf O Hf O O Hf Hf O Hf Hf Hf Hf O O O O O Hf O Hf O O O O O Hf O O O Hf O O O Ta Dy O Dy Ta Dy O O O Dy O O O O O O O Dy Dy", "tags": "1010111100011110001000011011000000011001111000111010100111000110000100011122122211121221221112212221211211121222212111221211212111222211212111221111111111111111111111", "positions_angstrom": [[0.816, 4.153, 12.085], [3.743, 7.962, 6.461], [9.351, 7.802, 13.074], [6.683, 7.696, 8.356], [9.167, 6.417, 12.17], [1.242, 7.784, 9.792], [5.511, 8.35, 11.44], [2.709, 5.612, 9.493], [7.82, 4.75, 7.514], [2.595, 2.684, 7.791], [5.491, 1.182, 6.628], [3.982, 8.618, 11.784], [4.964, 5.455, 12.918], [4.608, 0.554, 13.889], [6.092, 9.639, 10.583], [7.615, 5.301, 9.033], [2.109, 6.927, 8.771], [10.08, 1.79, 8.627], [5.951, 6.97, 10.659], [6.416, 6.373, 9.241], [4.412, 10.348, 8.59], [3.906, 3.559, 8.11], [4.159, 0.345, 7.053], [8.097, 7.582, 18.82], [6.136, 7.911, 12.932], [9.396, 4.462, 7.351], [4.096, 2.949, 12.942], [4.502, 1.094, 11.11], [6.806, 7.455, 6.744], [1.114, 6.364, 7.639], [6.284, 1.548, 9.124], [2.072, 2.208, 9.227], [2.573, 7.153, 5.609], [4.028, 4.717, 9.231], [5.128, 5.672, 8.578], [0.405, 3.705, 10.546], [10.14, 8.043, 9.892], [6.64, 1.864, 7.559], [7.368, 5.939, 6.489], [2.356, 4.705, 12.228], [0.807, 1.215, 12.529], [10.296, 5.309, 12.562], [10.427, 9.01, 12.656], [9.496, 8.738, 6.816], [3.752, 9.564, 6.161], [1.523, 3.654, 7.117], [3.986, 1.373, 12.638], [0.576, 2.249, 9.813], [4.468, 4.164, 10.675], [0.493, 5.216, 5.421], [7.691, 5.781, 12.381], [6.892, 3.44, 7.281], [0.618, 2.768, 12.962], [9.544, 8.254, 8.378], [1.056, 6.641, 6.047], [9.36, 6.798, 10.593], [10.095, 9.187, 11.044], [0.49, 1.138, 10.956], [3.296, 7.754, 8.026], [2.926, 1.389, 6.9], [8.011, 1.134, 7.161], [10.335, 0.095, 13.218], [3.963, 4.382, 12.2], [10.473, 7.84, 5.864], [5.292, 7.533, 6.129], [9.605, 1.288, 7.133], [10.063, 10.273, 6.751], [5.321, 0.406, 9.861], [0.107, 3.94, 6.413], [7.954, 8.522, 6.274], [10.096, 2.412, 6.025], [6.373, 6.292, 13.236], [3.194, 2.349, 20.517], [8.427, 9.295, 20.65], [1.864, 4.056, 22.762], [8.584, 0.555, 24.144], [6.906, 2.295, 19.164], [4.583, 7.56, 22.568], [3.337, 0.557, 24.153], [5.998, 2.306, 23.043], [0.364, 3.955, 18.632], [1.646, 9.373, 19.317], [1.926, 2.306, 18.912], [9.835, 4.059, 22.557], [8.414, 2.28, 20.638], [9.834, 0.558, 22.561], [4.633, 2.31, 24.52], [5.49, 7.542, 18.979], [4.583, 0.561, 22.565], [0.751, 5.807, 23.043], [6.803, 6.104, 14.757], [8.116, 0.488, 18.887], [8.133, 3.994, 18.83], [9.832, 7.558, 22.558], [1.864, 7.559, 22.763], [8.959, 9.407, 16.243], [9.882, 2.31, 24.518], [7.442, 9.308, 24.567], [7.441, 5.803, 24.572], [6.908, 9.28, 19.16], [5.998, 9.307, 23.045], [1.421, 4.081, 15.303], [5.113, 3.39, 15.767], [2.191, 2.307, 24.579], [9.478, 7.552, 20.432], [9.568, 0.586, 20.444], [3.148, 5.946, 20.593], [2.192, 9.308, 24.578], [0.452, 9.434, 20.923], [3.336, 7.557, 24.155], [7.113, 0.557, 22.752], [4.583, 4.064, 22.568], [1.863, 0.557, 22.765], [3.114, 9.285, 20.779], [0.75, 2.307, 23.047], [5.627, 3.999, 18.977], [6.948, 5.73, 19.212], [5.676, 5.813, 20.914], [9.882, 9.303, 24.518], [8.587, 7.553, 24.144], [9.594, 3.976, 20.363], [7.44, 2.304, 24.566], [4.289, 0.569, 20.454], [4.256, 7.606, 20.543], [0.75, 9.306, 23.046], [1.65, 5.881, 19.154], [7.114, 4.057, 22.753], [3.006, 7.861, 18.611], [0.471, 2.303, 20.79], [5.686, 2.251, 20.892], [7.11, 7.555, 22.76], [3.336, 4.057, 24.154], [9.882, 5.804, 24.515], [8.586, 4.054, 24.142], [0.456, 5.67, 20.817], [2.882, 2.286, 17.118], [4.633, 5.808, 24.529], [0.304, 0.547, 18.714], [2.19, 5.808, 24.574], [4.286, 4.119, 20.443], [0.458, 7.646, 19.059], [8.476, 5.771, 20.613], [4.635, 9.31, 24.524], [5.996, 5.805, 23.051], [2.928, 4.225, 18.836], [4.182, 6.616, 16.18], [3.719, 9.451, 16.106], [4.448, 8.09, 17.168], [7.194, 4.132, 16.116], [6.808, 5.842, 17.273], [7.987, 7.506, 16.218], [0.107, 4.468, 16.505], [3.32, 4.447, 16.398], [9.305, 5.672, 15.996], [5.711, 9.328, 20.863], [5.528, 0.537, 18.846], [9.075, 0.822, 16.929], [2.399, 0.8, 12.777], [2.857, 0.436, 18.939], [6.236, 8.866, 17.06], [1.488, 5.765, 17.194], [1.363, 8.547, 13.171], [9.46, 2.94, 16.298], [6.946, 1.978, 17.069], [3.293, 9.151, 13.719], [4.788, 1.333, 16.368]]}, "structure_after_r2SCAN": {"cell_angstrom": [10.5, 10.5, 30.0], "elements": "Si Si O O Si O Si O Si Si O O O O O O Si O O Si O O Si O O O O O Si O O O O Si O O Si Si O O Si O Si Si O O Si Si O O O O O O Si O O O O O O O Si O O Si O Si Si O O Si O O O Hf Hf O Hf Hf O Hf Hf O O O O O O Hf O O O O O O O O O Hf Hf O O O Hf Hf O O O Hf O O O O Hf O Hf O O Hf Hf O Hf Hf Hf Hf O O O O O Hf O Hf O O O O O Hf O O O Hf O O O Ta Dy O Dy Ta Dy O O O Dy O O O O O O O Dy Dy", "tags": "1010111100011110001000011011000000011001111000111010100111000110000100011122122211121221221112212221211211121222212111221211212111222211212111221111111111111111111111", "positions_angstrom": [[0.762, 4.044, 12.091], [3.743, 7.962, 6.461], [9.265, 7.664, 13.025], [6.683, 7.696, 8.356], [9.146, 6.293, 12.082], [1.267, 7.842, 9.766], [5.514, 8.348, 11.426], [2.711, 5.617, 9.501], [7.82, 4.75, 7.514], [2.595, 2.684, 7.791], [5.491, 1.182, 6.628], [3.98, 8.596, 11.74], [4.901, 5.394, 12.824], [4.587, 0.472, 13.82], [6.106, 9.644, 10.591], [7.615, 5.301, 9.033], [2.109, 6.927, 8.771], [10.08, 1.79, 8.627], [5.911, 6.971, 10.635], [6.416, 6.373, 9.241], [4.412, 10.348, 8.59], [3.906, 3.559, 8.11], [4.159, 0.345, 7.053], [8.1, 7.396, 18.455], [6.138, 7.831, 12.892], [9.396, 4.462, 7.351], [3.988, 2.874, 12.902], [4.468, 1.062, 11.077], [6.806, 7.455, 6.744], [1.114, 6.364, 7.639], [6.284, 1.548, 9.124], [2.072, 2.208, 9.227], [2.573, 7.153, 5.609], [4.028, 4.717, 9.231], [5.128, 5.672, 8.578], [0.351, 3.62, 10.554], [10.154, 8.002, 9.87], [6.64, 1.864, 7.559], [7.368, 5.939, 6.489], [2.289, 4.636, 12.186], [0.77, 1.088, 12.482], [10.208, 5.164, 12.587], [10.32, 8.905, 12.629], [9.496, 8.738, 6.816], [3.752, 9.564, 6.161], [1.523, 3.654, 7.117], [3.936, 1.297, 12.593], [0.581, 2.189, 9.813], [4.434, 4.084, 10.645], [0.493, 5.216, 5.421], [7.634, 5.706, 12.118], [6.892, 3.44, 7.281], [0.563, 2.631, 12.914], [9.544, 8.254, 8.378], [1.056, 6.641, 6.047], [9.497, 6.672, 10.538], [9.968, 9.116, 11.03], [0.53, 1.016, 10.899], [3.296, 7.754, 8.026], [2.926, 1.389, 6.9], [8.011, 1.134, 7.161], [10.275, -0.002, 13.185], [3.891, 4.307, 12.15], [10.473, 7.84, 5.864], [5.292, 7.533, 6.129], [9.605, 1.288, 7.133], [10.063, 10.273, 6.751], [5.325, 0.396, 9.85], [0.107, 3.94, 6.413], [7.954, 8.522, 6.274], [10.096, 2.412, 6.025], [6.354, 6.183, 13.051], [3.171, 2.146, 20.138], [8.394, 9.096, 20.3], [1.808, 3.849, 22.389], [8.528, 0.348, 23.77], [6.903, 2.097, 18.816], [4.526, 7.354, 22.195], [3.281, 0.35, 23.78], [5.942, 2.1, 22.67], [0.361, 3.759, 18.257], [1.643, 9.161, 18.946], [1.93, 2.085, 18.53], [9.778, 3.852, 22.184], [8.388, 2.084, 20.278], [9.777, 0.351, 22.188], [4.577, 2.103, 24.146], [5.488, 7.336, 18.63], [4.527, 0.354, 22.192], [0.694, 5.6, 22.67], [6.889, 5.891, 14.512], [8.121, 0.286, 18.535], [8.13, 3.802, 18.458], [9.776, 7.351, 22.185], [1.807, 7.352, 22.39], [8.956, 9.251, 15.876], [9.825, 2.103, 24.144], [7.385, 9.101, 24.194], [7.384, 5.596, 24.199], [6.905, 9.094, 18.8], [5.942, 9.1, 22.672], [1.481, 3.904, 14.994], [5.175, 3.21, 15.5], [2.134, 2.1, 24.206], [9.46, 7.361, 20.058], [9.558, 0.39, 20.07], [3.119, 5.738, 20.247], [2.135, 9.101, 24.205], [0.421, 9.24, 20.538], [3.279, 7.35, 23.782], [7.056, 0.35, 22.379], [4.527, 3.858, 22.195], [1.807, 0.35, 22.392], [3.072, 9.072, 20.419], [0.694, 2.1, 22.674], [5.622, 3.79, 18.623], [6.93, 5.532, 18.87], [5.638, 5.612, 20.549], [9.826, 9.096, 24.145], [8.53, 7.347, 23.771], [9.574, 3.781, 19.996], [7.383, 2.098, 24.193], [4.268, 0.362, 20.083], [4.227, 7.399, 20.177], [0.693, 9.099, 22.673], [1.643, 5.671, 18.807], [7.057, 3.85, 22.38], [3.012, 7.634, 18.27], [0.436, 2.104, 20.422], [5.653, 2.037, 20.528], [7.053, 7.348, 22.386], [3.279, 3.85, 23.781], [9.826, 5.598, 24.142], [8.53, 3.848, 23.769], [0.426, 5.453, 20.455], [2.921, 2.087, 16.782], [4.576, 5.601, 24.156], [0.302, 0.368, 18.332], [2.134, 5.601, 24.201], [4.266, 3.912, 20.073], [0.458, 7.437, 18.71], [8.457, 5.581, 20.258], [4.578, 9.103, 24.151], [5.94, 5.598, 22.678], [2.934, 4.03, 18.468], [4.18, 6.424, 15.811], [3.669, 9.257, 15.888], [4.463, 7.861, 16.843], [7.246, 3.946, 15.825], [6.784, 5.67, 16.956], [8.018, 7.335, 15.904], [0.137, 4.29, 16.175], [3.365, 4.246, 16.083], [9.341, 5.522, 15.744], [5.672, 9.129, 20.486], [5.524, 0.352, 18.48], [9.068, 0.66, 16.567], [2.363, 0.682, 12.755], [2.849, 0.226, 18.584], [6.238, 8.668, 16.722], [1.516, 5.591, 16.856], [1.264, 8.428, 13.089], [9.467, 2.79, 15.916], [7.0, 1.771, 16.739], [3.182, 9.052, 13.635], [4.856, 1.144, 16.064]]}, "notes_on_the_results": {"known_limit": "Where our DFT code holds a lanthanide's 4f shell in the core, it uses pslibrary's PAW files with an added f projector. That projector was set by agreement with VASP, so a repeat in VASP isn't wholly independent. "}, "run_times": ["melt and quench of 2 cells with the learned potential PET-MAD, 64 runs (166 atoms): 2,088 to 6,981 s each on 4 vCPUs (AMD EPYC, Intel Xeon).", "r²SCAN relaxation in our DFT code, 127 runs (166 atoms): 126 to 1,321 s each on 16 vCPUs (AMD EPYC, Intel Xeon).", "HSE06 single point in our DFT code, 4 runs (166 atoms): 553 to 970 s each on 16 vCPUs (AMD EPYC, Intel Xeon)."]}